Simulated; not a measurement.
{"property": "capture of carriers at a defect's level", "host": "β-Ga₂O₃", "formula": "Ga2O3", "space_group": "C2/m", "defect": "Be on a site of Ga next to Si on a site of Ga", "symbol": "Be_Ga–Si_Ga", "level": "(+1/0)", "lies_on": "site 1 of Ga's 2 kinds (4 O at a mean 1.84 Å in the crystal) and site 1 of Ga's 2 kinds (4 O at a mean 1.84 Å in the crystal)", "series": ["Capture at the levels of Be_Ga–Si_Ga in β-Ga₂O₃", "Capture at the (+1/0) level of Be_Ga in β-Ga₂O₃, alone and with a neighbouring defect", "Capture at the (+1/0) level of Si_Ga in β-Ga₂O₃, alone and with a neighbouring defect"], "method": "Every value is calculated by DFT, and not measured, in our plane-wave PAW DFT code. Each is under its method's name: the screened hybrid HSE06; DD-r²SCAN, which is r²SCAN with a share of 1/ε∞ = 0.265 of unscreened exact exchange; the middle-range hybrid HISS; or plain r²SCAN, whose gap is too narrow. The cell has 170 sites, on r²SCAN's lattice, with one mean-value k-point and smooth cutoffs centred on 510 eV (HSE06 and HISS) and 540 eV (DD-r²SCAN and r²SCAN). Each charge's start came from a search of many sites, shapes and spins in r²SCAN and HSE06, on an earlier build. HSE06 relaxed those starts. To find two states that a downhill path joins, one charge's structure is then given the other charge and relaxed. Each method relaxed both states at those spins, and followed each along the line through the minima, with closed shells kept unpolarised. Lower electronic states were searched for at both minima's structures, and not at the other points. The points take a looser SCF tolerance than the default, which moved a test's energy by under 0.2 meV. Where the carrier leaves its orbital on the defect, the difference of the two curves is extended as a straight line. Levels have Kumagai and Oba's correction (Phys. Rev. B 89, 195205), and count from that method's own band edges. The ions beyond the cell are added, as a second vibration that a point charge displaces, to the relaxation energies, Huang–Rhys factors, light, barriers and cross-sections. Cross-sections follow Alkauskas, Yan and Van de Walle (Phys. Rev. B 90, 075202), on each method's anharmonic curves. All take HSE06's electron–phonon coupling with the bands within 26 meV of the edge, uncorrected for the cell's charge, and a point charge's Sommerfeld factor at HSE06's harmonic mean mass. That analysis is by our own code. There is no spin–orbit coupling, dispersion term, vibrational entropy or narrowing of the gap by vibrations.", "lab_check": {"result": "This kind missed most of the marks that were set before it was compared with measurements. Only its levels passed. The figures are HSE06's, mostly for Si, Ge and GaN, and no gate oxide or silicon nitride was checked.", "levels": "Passed in HSE06 and DD-r²SCAN, and missed in the other two. 55 of 57 were found, and missed by 0.13 eV on average (10% of the gap), and by up to 0.67. DD-r²SCAN's missed by 0.13, HISS's by 0.18 and r²SCAN's by 0.28. Differences within a host missed by 0.14 eV, which is 90% of their mean size, though those over 0.2 eV had the right sign in 93% of pairs. The only three in oxides (Ga₂O₃ and ZnO) were all about 0.4 eV too shallow (34 to 71% of their depth). HSE06's gaps of GaN and AlN are 8% too narrow, and the other hybrids' 5 to 16% too wide. Oxides' gaps may be further off.", "relaxation_energies": "Missed. 20 were too large by 0.17 eV on average (53% of the measured mean), as an offset and not a factor, and the other hybrids' were larger still. In GaN about 0.07 eV of that comes from how the measured ones are defined. Changes within a host were good to 28%, and those over 0.1 eV had the right sign in 96% of pairs. Ten phonon energies were 37% too low, largely as they leave out the ions beyond the cell.", "light": "Missed. All 16 energies were too low, by 0.45 eV on average (17%; DD-r²SCAN's missed by 12% and HISS's by 11%) and by up to 1.3 in ZnO, though changes over 0.2 eV within a host all had the right sign. Ten widths in GaN were within 11% on average, but their order was unreliable.", "cross_sections": "Missed badly. 30 of 44 got a value. The 16 that release under three times their relaxation energy were off by a median factor of 10, and by up to 10⁵. The other 14 were off by a median factor of about 6,000, and by up to 10¹⁰ or more, nearly all too low, as were all 7 at attractive centres.", "barriers": "Missed. The cross-sections' own had a value for only 11, which missed by 0.02 eV on average, or as much as their size. Of the 16 classical barriers on the curves, 8 were under 0.1 eV, and the rest were 0.12 to 2.3 eV. So a high barrier or a small cross-section here doesn't show that the real capture is slow."}, "known_error": "A random sample, of 69 levels of 25 defects, was repeated in HSE06 in a cell about twice as large, at one k-point. In gaps over 2 eV the levels moved by 0.3% of the gap on average, the relaxation energies by 1.5% of their mean and the barriers by 5% of theirs. In narrower gaps those were 1.3%, 7% and 27%, the last mostly in a few cases. Cross-sections typically moved under twofold, but at worst by over 10⁵ (in Ge). By the later, fuller set of those repeats, about one in nine distances between the minima, and one in seven Huang–Rhys factors, moved by 10% or more. Searching 26 crossings in all coordinates changed their barriers by about 20% of their mean, and lowered 5 by over 0.1 eV. In a small cell, VASP's HSE06 repeated 172 sums of the two relaxation energies to 0.3% of their mean in the wider gaps, and to 0.5% in the narrower. In one more it ended in another electronic state, and was 55% higher. A barrier that rests on an extended curve is rough. Searching 61 defects again, with three times the random moves, found a lower state at 7 of their 183 stable charges (4%).", "definitions": "Q is the mass-weighted distance along the straight line from the higher charge's minimum (x = 0) to the lower's (x = 1). A charge's relaxation energy is its energy at the other's structure above its own minimum. Its phonon energy is from the cell's curvature along Q about that minimum, and its Huang–Rhys factor counts the phonons in its relaxation. A barrier on the curves is the least classical energy at which the two states meet, with the carrier at its band's edge. Tunnelling or a crossing off the line can make a real activation energy far lower, and a repulsive centre's field adds to it. Marcus's is (released − λ)²/4λ, for the mean relaxation energy λ, where the two are within twofold. A capture is inverted if it releases more than the final charge's relaxation energy. Light's energies are vertical ones, between the level and that band's edge. They're given where they lie in the gap and both charges keep the carrier on the defect, and don't show that it glows. A width is at half height, for a Gaussian. It takes one vibration along the line for all those in the cell, and so is narrower than they would give wherever soft and stiff ones both take part. A cross-section is for direct capture by many phonons alone, into one final structure, and is the coefficient over √(3kT/m), with the density-of-states mass. It leaves out capture through excited or hydrogen-like states, other vibrations, Auger capture and light, so a real one can be far larger. The carrier is taken to be in its band, though many oxides trap holes by themselves. A host's atom between the sites, with an empty site beside it, has sometimes just swung aside by about 1 Å, with its bonds whole. A small v is a vacancy.", "notes_with_values_in_HSE06_unless_they_name_another_method": ["In this host HSE06 traps a hole with no defect, about 0.24 eV from its band's edge. So a defect binds one only by as much as its level is deeper than that.", "Some of these results are doubtful; see the notes after them."], "band_gap_eV": {"HSE06": 4.21, "DD-r²SCAN": 5.54, "HISS": 5.39, "r²SCAN": 3.02}, "level_above_valence_band_eV": {"HSE06": 0.86, "DD-r²SCAN": 1.7, "HISS": 1.54, "r²SCAN": 0.07}, "distance_between_the_minima_u½Å": {"HSE06": 2.75, "DD-r²SCAN": 3.03, "HISS": 3.11, "r²SCAN": 1.98}, "longest_move_of_an_atom_Å": {"HSE06": 0.35, "DD-r²SCAN": 0.43, "HISS": 0.42, "r²SCAN": 0.23}, "part_of_each_relaxation_energy_from_ions_beyond_the_cell_eV": 0.3, "states": [{"charge": 1, "net_spin_μB": 1, "structure_in_HSE06": "One Be lies 0.36 Å from a 4-fold site of Ga, with 4 O at 1.59 to 2.05 Å. One Si lies on a 4-fold site of Ga, with 4 O at 1.64 to 1.65 Å. Those two atoms are 3.77 Å apart.", "relaxation_is_a_rough_one_from_an_extended_curve_in": "r²SCAN", "relaxation_energy_eV": {"HSE06": 1.12, "DD-r²SCAN": 1.55, "HISS": 1.71, "r²SCAN": 0.65}, "phonon_energy_meV": {"HSE06": 35, "DD-r²SCAN": 35, "HISS": 35, "r²SCAN": 29}, "Huang_Rhys_factor": {"HSE06": 27.0, "DD-r²SCAN": 39.0, "HISS": 44.0, "r²SCAN": 16.0}}, {"charge": 0, "net_spin_μB": 0, "structure_in_HSE06": "One Be lies on a 4-fold site of Ga, with 4 O at 1.64 to 1.84 Å. One Si lies on a 4-fold site of Ga, with 4 O at 1.64 to 1.66 Å. Those two atoms are 3.54 Å apart.", "relaxation_energy_eV": {"HSE06": 1.59, "DD-r²SCAN": 1.73, "HISS": 1.78, "r²SCAN": 1.1}, "phonon_energy_meV": {"HSE06": 43, "DD-r²SCAN": 43, "HISS": 43, "r²SCAN": 44}, "Huang_Rhys_factor": {"HSE06": 34.0, "DD-r²SCAN": 37.0, "HISS": 39.0, "r²SCAN": 22.0}}], "electron_capture": {"reaction": "Be_Ga–Si_Ga(+1) + e⁻ → Be_Ga–Si_Ga(0)", "centre": "attractive", "energy_released_eV": {"HSE06": 3.34, "DD-r²SCAN": 3.84, "HISS": 3.85, "r²SCAN": 2.95}, "Marcus's_barrier_eV": {"HSE06": 0.73, "DD-r²SCAN": 0.74, "HISS": 0.63, "r²SCAN": 1.23}, "emitted_light_eV": {"HSE06": 1.76, "DD-r²SCAN": 2.11, "HISS": 2.07, "r²SCAN": 1.85}, "its_width_at_0_K_eV": {"HSE06": 0.61, "DD-r²SCAN": 0.6, "HISS": 0.61, "r²SCAN": 0.61}, "absorbed_light_that_frees_the_carrier_eV": {"DD-r²SCAN": 5.39}, "doubts_on_the_cross_section": "An attractive centre often captures much faster through its hydrogen-like states.", "direct_multiphonon_cross_section_at_300_K_cm²": {"HSE06": 1.5e-21, "DD-r²SCAN": 3.7e-24, "HISS": 1.3e-23, "r²SCAN": 6.9e-22}, "its_range_among_the_hybrids_in_decades": 2.6, "in_HSE06": {"coupling_eV_per_u½Å": 0.011, "coupling_taken_at": "Be_Ga–Si_Ga(+1)", "Sommerfeld_factor_at_300_K": 7.7, "coefficient_at_300_K_cm³_per_s": 3.4e-14, "cross_section_cm²": {"150 K": 1.8e-22, "450 K": 1.4e-20}, "its_activation_energy_near_300_K_eV": 0.12}}, "hole_capture": {"reaction": "Be_Ga–Si_Ga(0) + h⁺ → Be_Ga–Si_Ga(+1)", "centre": "neutral", "energy_released_eV": {"HSE06": 0.86, "DD-r²SCAN": 1.7, "HISS": 1.54, "r²SCAN": 0.07}, "barrier_rests_on_an_extended_curve_in": "HSE06, DD-r²SCAN and r²SCAN", "barrier_on_the_curves_eV": {"HSE06": 0.04, "DD-r²SCAN": 0.0, "HISS": 0.01}, "Marcus's_barrier_eV": {"HSE06": 0.04, "DD-r²SCAN": 0.0, "HISS": 0.01, "r²SCAN": 0.18}, "emitted_light_eV": {"DD-r²SCAN": 0.15}, "absorbed_light_that_frees_the_carrier_eV": {"HSE06": 2.45, "DD-r²SCAN": 3.43, "HISS": 3.32, "r²SCAN": 1.17}, "doubts_on_the_cross_section": "With the coupling at Be_Ga–Si_Ga(0) instead, HSE06 gives 8.2e-16 cm², though that coupling may be another orbital's. A value over 1.1e-14 cm² passes what s-wave scattering allows at 300 K, so it only shows that the capture is very fast.", "direct_multiphonon_cross_section_at_300_K_cm²": {"HSE06": 9.4e-15, "DD-r²SCAN": 3.9e-14, "HISS": 3.4e-14, "r²SCAN": 1.2e-16}, "its_range_among_the_hybrids_in_decades": 0.6, "in_HSE06": {"coupling_eV_per_u½Å": 0.034, "coupling_taken_at": "Be_Ga–Si_Ga(+1)", "Sommerfeld_factor_at_300_K": 1.0, "coefficient_at_300_K_cm³_per_s": 5.6e-08, "cross_section_cm²": {"150 K": 1.1e-14, "450 K": 8.7e-15}, "its_activation_energy_near_300_K_eV": 0.0}}, "agreement_between_methods": {"the_level_lies": {"in the gap's lower half": "HSE06, DD-r²SCAN, HISS and r²SCAN"}, "the_lower_barrier_on_the_curves_is": {"the hole's": "HSE06, DD-r²SCAN, HISS and r²SCAN"}, "the_electron's_capture_is": {"inverted": "HSE06, DD-r²SCAN, HISS and r²SCAN"}, "the_hole's_capture_is": {"not inverted": "HSE06, HISS and r²SCAN", "inverted": "DD-r²SCAN"}, "range_of_λ_among_the_hybrids_as_percent_of_its_mean": 25}, "atoms_in_HSE06": {"orbital_that_takes_the_carrier": "By Löwdin's projections at x = 0.5 and one k-point, which can make like atoms differ, it has 76% on O8 (mostly p), and 2% on the half of the atoms that is furthest from the defect.", "bonds_and_near_distances_that_change_most_Å_from_+1_to_0": ["O8–Be1 2.047 → 1.684", "O3–Be1 1.635 → 1.842", "Ga1–O12 2.010 → 2.177", "Ga2–O11 2.009 → 2.170", "Ga1–O8 2.058 → 1.902", "O8–Ga2 2.054 → 1.900"], "columns": "atom | place at x = 0, in Å from the defect's middle | move to x = 1, in Å | moments at x = 0 and 1, in μB | Bader charges likewise", "nearest_atoms": ["Be1 | -1.35 0.00 1.31 | -0.01 0.00 -0.35 | 0.01 0.00 | 1.76 1.76", "Si1 | 1.35 0.00 -1.31 | 0.01 0.00 -0.01 | 0.00 0.00 | 3.29 3.29", "O1 | -0.50 -1.35 1.27 | 0.02 -0.02 -0.03 | 0.02 0.00 | -1.44 -1.44", "O2 | -0.50 1.35 1.27 | 0.02 0.01 -0.03 | 0.02 0.00 | -1.44 -1.44", "O3 | -2.69 0.00 2.25 | -0.02 0.00 -0.05 | 0.00 0.00 | -1.47 -1.42", "O4 | 1.79 0.00 0.26 | 0.02 0.00 -0.01 | 0.00 0.00 | -1.54 -1.54", "O5 | 0.44 1.35 -1.58 | 0.04 0.01 -0.01 | 0.01 0.00 | -1.51 -1.52", "O6 | 0.44 -1.35 -1.59 | 0.03 -0.01 -0.01 | 0.01 0.00 | -1.51 -1.52", "O7 | 2.56 -0.01 -2.44 | 0.01 0.00 -0.01 | 0.00 0.00 | -1.54 -1.54", "O8 | -1.81 0.00 -0.68 | -0.02 0.00 0.02 | 0.86 0.00 | -0.79 -1.44", "O9 | -1.01 1.52 4.03 | 0.00 0.01 -0.02 | 0.00 0.00 | -1.34 -1.34", "O10 | -1.01 -1.53 4.03 | 0.00 -0.01 -0.01 | 0.00 0.00 | -1.34 -1.34", "Ga1 | -1.55 -1.54 -2.02 | -0.04 0.09 0.15 | 0.01 0.00 | 2.04 2.04", "Ga2 | -1.55 1.54 -2.01 | -0.04 -0.09 0.15 | 0.01 0.00 | 2.04 2.04", "O11 | -1.37 3.01 -3.37 | 0.00 0.01 0.02 | 0.00 0.00 | -1.35 -1.34", "O12 | -1.37 -3.01 -3.38 | -0.01 -0.01 0.02 | 0.00 0.00 | -1.35 -1.34"]}, "curves_in_HSE06": {"columns": "x | Q in u½Å | the cell's energy in eV above its own minimum, of Be_Ga–Si_Ga(+1) | of Be_Ga–Si_Ga(0). Brackets mark a point that the curve leaves out, as one charge's electrons are changing their state there or before it, and a dash one that wasn't obtained.", "points": ["-1.45 | -4.00 | 2.613 | 6.715", "-1.08 | -2.98 | 1.411 | 4.947", "-0.72 | -1.98 | 0.609 | 3.475", "-0.36 | -0.99 | 0.147 | 2.256", "0.00 | 0.00 | 0.000 | 1.291", "0.25 | 0.69 | 0.069 | 0.761", "0.50 | 1.38 | 0.269 | 0.357", "0.75 | 2.06 | 0.562 | 0.095", "1.00 | 2.75 | (0.823) | 0.000", "1.31 | 3.60 | (1.099) | 0.172", "1.57 | 4.31 | – | 0.635", "1.81 | 4.99 | – | 1.441", "2.05 | 5.64 | – | 2.650"]}, "host_crystal": {"primitive_cell_Å": ["0.0000 3.0398 0.0000", "-1.3888 0.0000 5.6410", "6.1283 -1.5199 0.0022"], "supercell_matrix": [[-2, -2, -1], [-4, 1, 0], [1, -1, -2]], "nearest_image_Å": 12.6, "means_over_directions_in_r²SCAN": {"optical_permittivity": 3.78, "static_permittivity": 11.0, "mean_longitudinal_optical_phonon_meV": 80}, "masses_of_one_band_and_valley_in_HSE06": {"electron": {"density_of_states": 0.27, "harmonic_mean": 0.27}, "hole": {"density_of_states": 3.7, "harmonic_mean": 3.6}}}, "notes_on_the_results": {"notes_with_values_in_HSE06_unless_they_name_another_method": ["This Be_Ga–Si_Ga(0) lies 0.03 eV above the lowest that was found at that charge. The level between the two charges' lowest states is at 0.83 eV from the valence band's edge.", "In HSE06 and DD-r²SCAN the carrier changes its orbital on the defect between the minima. The curves keep to one orbital, so barriers beyond that change are less sure."]}, "run_times": ["HSE06 relaxation and search for lower electronic states in our DFT code (170 atoms): 551 s on 32 vCPUs (Intel Xeon 6975P-C).", "HSE06 relaxation and search for lower electronic states in our DFT code, 2 runs (170 atoms): 22 to 26 s each on one H100.", "HSE06 in our DFT code: both charges' relaxations, the points of both curves, and the searches for lower electronic states (170 atoms): 260 s on one H100.", "HSE06 relaxation of the perfect supercell, and band edges in the primitive cell, in our DFT code (170 atoms): 19 s on one H200.", "HSE06 electron–phonon couplings with the band edges in our DFT code (170 atoms): 170 s on one H100.", "DD-r²SCAN in our DFT code: both charges' relaxations, the points of both curves, and the searches for lower electronic states (170 atoms): 269 s on one H100.", "DD-r²SCAN relaxation of the perfect supercell, and band edges in the primitive cell, in our DFT code (170 atoms): 17 s on one H200.", "HISS in our DFT code: both charges' relaxations, the points of both curves, and the searches for lower electronic states (170 atoms): 295 s on one H100.", "HISS relaxation of the perfect supercell, and band edges in the primitive cell, in our DFT code (170 atoms): 51 s on one H200.", "r²SCAN in our DFT code: both charges' relaxations, the points of both curves, and the searches for lower electronic states (170 atoms): 1,082 s on 32 vCPUs (Intel Xeon 6975P-C).", "r²SCAN relaxation of the perfect supercell, and band edges in the primitive cell, in our DFT code (170 atoms): 20 s on 32 vCPUs (AMD EPYC)."]}